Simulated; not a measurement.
{"formula": "Hg2ZnCl6", "space_group": "C2/c", "property": "relaxed structure and formation energy", "method": {"name": "r²SCAN+rVV10", "program": "dft"}, "notes": ["The values with spin–orbit coupling rest on a further run, with no atom moved. All the others leave it out.", "The hull is built from a list of measured and predicted phases of these elements, in the same method. Most of those were relaxed by a learned potential and then loosely by DFT, which in a few left the potential's cell as it was.", "A label such as Cl1 counts that element's sites, in the structure's order.", "The formation energy is relative to solid Hg, hcp Zn and Cl₂ molecules.", "Our list of phases has no other structure of this formula, so none was compared.", "The gap of a halide in r²SCAN+rVV10 is typically 25 to 35% too narrow, by our tests."], "values": {"formation_energy_eV_per_atom": -0.995, "energy_above_hull_meV_per_atom": 43, "cohesive_energy_eV_per_atom": 2.22, "band_gap_eV": 2.88, "gap_is_direct": false, "least_direct_gap_eV": 3.1, "density_g_per_cm3": 4.75, "volume_Å3_per_atom": 26.37, "magnetic_order": "none", "formation_energy_with_spin_orbit_eV_per_atom": -0.99, "band_gap_with_spin_orbit_eV": 2.84, "least_direct_gap_with_spin_orbit_eV": 3.07, "dimensions_of_bonding": 3, "is_polar": false, "nearest_neighbours_Å": {"Zn–Cl": 2.23, "Hg–Cl": 2.38}, "neighbours": {"Hg": "5 Cl at 2.38 to 3.09 Å [1 more Cl at 3.29 Å]", "Zn": "4 Cl (2 at 2.23 and 2 at 2.34 Å) [ZnCl₄, with angles of 101, 103, 111 and 137°]", "Cl1": "1 Zn at 2.23 Å and 2 Hg at 2.73 and 3.09 Å", "Cl2": "1 Zn at 2.34 Å and 1 Hg at 2.44 Å (Zn–Cl–Hg 97°)", "Cl3": "2 Hg at 2.38 and 2.81 Å (97° apart)"}, "shortest_distances_of_other_pairs_Å": {"Hg–Zn": 3.58, "Hg–Hg": 3.9}, "lowest_mixture_of_other_formulas": [{"formula": "HgCl2", "space_group": "Pnma", "share_of_atoms": 0.667, "formation_energy_eV_per_atom": -0.845, "structure_is_from": "the Materials Project"}, {"formula": "ZnCl2", "space_group": "P4_2/nmc", "share_of_atoms": 0.333, "formation_energy_eV_per_atom": -1.424, "structure_is_from": "the Materials Project"}], "energy_above_that_mixture_meV_per_atom": 43}, "structure": {"cell": {"a": 12.45, "b": 13.456, "c": 5.993, "beta": 108.97}, "sites": [["Hg", "8f", 0.2165, 0.0928, 0.4873], ["Zn", "4e", 0, 0.3173, 0.25], ["Cl", "8f", 0.1121, 0.2564, 0.5924], ["Cl", "8f", 0.1287, 0.4164, 0.1377], ["Cl", "8f", 0.1182, 0.0845, 0.075]], "relaxed_in": "r²SCAN+rVV10", "before_relaxation": {"source": "a calculated one from the Alexandria database", "space_group": "C2/c", "cell": {"a": 13.705, "b": 13.964, "c": 6.762, "beta": 114.32}, "sites": [["Hg", "8f", 0.2326, 0.0901, 0.4819], ["Zn", "4e", 0, 0.3008, 0.25], ["Cl", "8f", 0.1131, 0.2338, 0.5616], ["Cl", "8f", 0.1147, 0.4042, 0.1628], ["Cl", "8f", 0.1419, 0.0708, 0.098]]}}, "notes_on_the_results": {"notes": ["DFT reaches this structure both by itself and after a learned potential has taken the relaxation's first steps. No distortion of lower symmetry was looked for, except any that an order of spins or orbitals brings, so the crystal may be unstable against one.", "Through its 5 Cl, Hg shares edges with 1 Hg and 1 Zn, and corners with 2 Hg (Hg–Cl–Hg 97°) and 1 Zn. Through its 4 Cl, Zn shares edges with 2 Hg, and corners with 2 Hg.", "No moments survive from a start with parallel spins.", "The band gap is indirect, from the zone-boundary point k = (0, 1, 0) to Γ. The least direct gap lies at Γ. Here k is in the reciprocal axes of the conventional cell."], "on_the_method": {"known_error": "On compounds with a large volume per atom in our tests, it missed measured formation enthalpies by 0.06 eV per atom and volumes by 1.7% on average. Its competing phases and elements may have used any of our builds. Put on one zero, their energies agreed within 0.13 meV per atom in nine of ten, but about one magnetic run in fifty ended in another state."}}, "run_times": {"relaxation_and_ground_state": ["The learned potential PET-MAD, first guess at the structure, which DFT may not use (18 atoms): 21 s on 4 vCPUs (Intel Xeon).", "r²SCAN+rVV10 single point, 2 runs (18 atoms, spin-polarised): 12 s (18 k-points) and 16 s (24 k-points) on 16 vCPUs (Intel Xeon).", "r²SCAN+rVV10 single point (18 atoms, 18 k-points): 19 s on 4 vCPUs (Intel Xeon).", "r²SCAN+rVV10 relaxation, 4 runs (18 atoms): from 15 s (12 k-points, 8 steps) to 34 s (24 k-points, 11 steps) on 16 vCPUs (Intel Xeon), summing to 83 s.", "r²SCAN+rVV10 single point with band energies, 2 runs (18 atoms, 24 k-points): 11 s (bands at 32 k-points) and 14 s (bands at 71 k-points) on 16 vCPUs (Intel Xeon).", "r²SCAN+rVV10+SOC single point with band energies (18 atoms, 18 k-points, bands at 12 k-points): 9 s on 16 vCPUs (AMD EPYC).", "Together these used 41 vCPU-minutes."]}}